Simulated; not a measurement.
{"formula": "CaNiO3", "space_group": "P6_3/mmc", "property": "lattice thermal conductivity", "of": {"temperature_K": 300}, "method": {"name": "harmonic phonons by finite displacements in r²SCAN+U", "program": "Our DFT code for the forces and phonopy 4.13 for the interpolation, with our own scripts for the force constants and sums", "known_error": "In our tests of r²SCAN, 11 of 136 crystals with a measured structure had an imaginary mode, and in 7 crystals whose lowest mode was at 20i to 73i cm⁻¹, VASP's lay within 9 cm⁻¹ of it."}, "notes": ["The remaining notes are on the crystal's structure and ground state.", "In a compound of low-spin Fe, Co or Ni without moments, the gap in r²SCAN+U can be too wide as well as too narrow."], "caution": "Some of these results are doubtful; see the notes after them.", "structure": {"cell": {"a": 5.165, "c": 4.72}, "sites": [["Ca", "2c", "1/3", "2/3", 0.25], ["Ni", "2a", 0, 0, 0], ["O", "6h", 0.8406, 0.6812, 0.25]], "relaxed_in": "r²SCAN+U (U = 2.4 eV on Ni)", "starting_structure": "a calculated one from the Alexandria database"}, "values": {"conductivity_W_per_m_K": null}, "ground_state": {"method": "r²SCAN+U", "program": "our DFT code", "energy_above_hull_meV_per_atom": 82, "magnetic_order": "none"}, "notes_on_the_results": {"notes": ["No conductivity was calculated, since the Boltzmann equation needs every phonon to be real.", "There are imaginary modes at 3 of the 4 wavevectors that were calculated. The lowest calculated mode is 113i cm⁻¹ at Γ. It has 100% of its kinetic energy on O, and moves the atoms mostly perpendicular to c. O moves furthest. So the crystal would distort at 0 K, unless zero-point motion prevents it. Heat can make such a structure stable, which harmonic phonons can't show.", "The remaining notes are on the crystal's structure and ground state.", "Another structure of this formula, one from our own calculations in space group P6_322, lies 71 meV per atom below the crystal."]}, "run_times": {"this_property": ["Our DFT code, r²SCAN+U single point, 7 runs (10 atoms, 288 k-points): 9 to 28 s each on 4 vCPUs (AMD EPYC), summing to 2.8 min.", "Our DFT code, r²SCAN+U single point, 13 runs (20 atoms, 144 k-points): 14 to 23 s each on 16 vCPUs (AMD EPYC), summing to 3.8 min.", "Our DFT code, r²SCAN+U DFPT permittivity and Born charges with their ground state (10 atoms, 162 k-points, further k-points of its own for the field's response): 24 s on 4 vCPUs (AMD EPYC).", "phonopy, phonon spectrum and thermal properties from given force constants (10 atoms): 3 s on 4 vCPUs (Intel Xeon).", "phonopy, phonon density of states from given force constants (10 atoms): 2 s on 4 vCPUs (Intel Xeon).", "Together these used 74 vCPU-minutes."]}}